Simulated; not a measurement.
{"formula": "CsYTe3O8", "space_group": "R-3", "property": "relaxed structure and ground state", "method": {"name": "PBEsol", "program": "dft", "in_general": "The crystal is relaxed with density functional theory in a plane-wave PAW code, using PBEsol, a GGA functional, with spin. DFT starts from a learned potential's guess (PET-MAD or PET-OMat) where that lies near the starting structure, and from the starting structure too where the guess goes far. A few collinear magnetic orders are tried wherever a moment survives, and the relaxation keeps the starting symmetry unless such an order lowers it. All this is at 0 K, for perfectly ordered crystals, without zero-point energy, spin–orbit coupling, a Hubbard U or long-range dispersion forces."}, "structure": {"cell": {"a": 7.309, "c": 28.855}, "sites": [["Cs", "6c", 0, 0, 0.1427], ["Y", "3a", 0, 0, 0], ["Y", "3b", 0, 0, 0.5], ["Te", "18f", 0.0017, 0.5018, 0.9411], ["O", "6c", 0, 0, 0.2609], ["O", "6c", 0, 0, 0.3808], ["O", "18f", 0.0078, 0.2492, 0.9513], ["O", "18f", 0.0419, 0.5135, 0.1227]], "relaxed_in": "PBEsol", "starting_structure": "a measured one from the Crystallography Open Database", "before_relaxation": {"space_group": "R-3", "cell": {"a": 7.377, "c": 28.933}, "sites": [["Cs", "6c", 0, 0, 0.1426], ["Y", "3a", 0, 0, 0], ["Y", "3b", 0, 0, 0.5], ["Te", "18f", 0.0017, 0.4951, 0.94], ["O", "6c", 0, 0, 0.2593], ["O", "6c", 0, 0, 0.3819], ["O", "18f", 0.0063, 0.2477, 0.9513], ["O", "18f", 0.0424, 0.5274, 0.1228]]}}, "values": {"volume_Å3_per_atom": 17.11, "density_g_per_cm3": 5.47, "formation_energy_eV_per_atom": -1.744, "band_gap_eV": 3.34, "least_direct_gap_eV": 3.38, "magnetic_order": "none"}, "measured": ["Measured at 298 K: a = 7.377 Å and c = 28.933 Å (Kim et al., Inorganic Chemistry, 2014; COD 4341956). The relaxed volume is 2.1% smaller. In the measured cell, the relaxed fractional coordinates put every atom within 0.11 Å of its measured place."], "notes_on_the_results": {"notes": ["Relaxed CsYTe₃O₈: space group R-3, 26 atoms in the primitive cell, 17.11 Å³ per atom, 5.47 g/cm³", "Neighbours: Cs has 13 O at 3.08 to 3.76 Å. Y1 has 6 O at 2.28 Å [YO₆ octahedron, angles 86 to 94°]. Y2 has 6 O at 2.24 Å [YO₆ octahedron]. Te has 4 O (2 at 1.86 to 1.89 and 2 at 2.14 to 2.15 Å, the nearest two 101° apart). O1 has 3 Te at 2.14 Å and 1 Cs at 3.41 Å. O2 has 3 Te at 2.15 Å. O3 has 1 Te at 1.89 Å, 1 Y at 2.28 Å and 1 Cs at 3.25 Å. O4 has 1 Te at 1.86 Å, 1 Y at 2.24 Å and 3 Cs (1 at 3.08, 1 at 3.66 and 1 at 3.76 Å).", "Formation energy: −1.744 eV per atom, from bcc Cs (space group Im-3m), hcp Y (space group P6_3/mmc), trigonal Te (space group P3_121) and O₂ molecules.", "Magnetism: no moments survive from a start with parallel spins.", "Band gap (PBEsol): 3.34 eV, indirect, from a point near k = (0, 0.43, 0.5) to a point near k = (0.36, 0.28, 0.51). The least direct gap is 3.38 eV, at a point near k = (0.5, −0.18, 0.19). Here k is in the reciprocal axes of the conventional cell."]}, "run_times": {"this_calculation": ["PBEsol single point, 2 runs (26 atoms): 10 s (25 k-points, spin-polarised) and 10 s (81 k-points) on 4 vCPUs (AMD EPYC).", "PBEsol relaxation (26 atoms, 25 k-points, 7 steps): 7 s on 16 vCPUs (AMD EPYC).", "PBEsol single point with band energies, 3 runs (26 atoms, 25 k-points): from 6 s (bands at 30 k-points) to 12 s (bands at 66 k-points) on 16 vCPUs (AMD EPYC), summing to 26 s.", "Together these used 10 vCPU-minutes."]}}